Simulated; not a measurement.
{"formula": "HfMnSi", "space_group": "Pnma", "property": "surface energy and work function", "of": {"face": "(1 0 1)", "termination": "HfSi, with Hf at 0.26 Å beneath it as cut"}, "method": {"name": "r²SCAN on a slab", "program": "dft", "known_error": "In our r²SCAN tests on four faces of Fe and Ni, work functions were 0.25 to 1.0 eV too low, and Fe's mean surface energy matched measurement; other magnets' are untested."}, "notes": ["The slab was started in the crystal's magnetic order, and no other was tried at the face.", "The surface stress is rough: in our test on one face of a metal, it went from 0.8 to 1.9 N/m with the mesh and the thickness.", "The moments are sizes, for each element's outermost atoms, however deep those lie. Each is within a sphere whose radius is about 0.4 of its atom's shortest bond, so a change in that bond at the face changes the value by that alone.", "The cut breaks 15.8 Hf–Hf (3.31 to 3.41 Å), 15.8 Hf–Mn (2.99 to 3.04 Å), 15.8 Hf–Si (2.72 to 2.81 Å) and 5.3 Mn–Si (2.51 Å) bonds per nm², for the two new faces together.", "The slab is bare and stoichiometric. A learned potential (PET-OMat) chose its cut and starting positions, from which r²SCAN relaxed it. A reconstruction may have been missed, and no other thickness was tried.", "The values leave out spin–orbit coupling.", "The remaining notes are on the crystal's structure and ground state.", "r²SCAN can give a metal moments that are too large, or that the real one lacks, and can choose the wrong order.", "r²SCAN's large moments on Mn made several metals' volumes over 5% too large in our tests."], "caution": "The crystal's structure or ground state is in some doubt; see the notes after the results.", "values": {"surface_energy_J_per_m2": 2.37, "work_function_eV": 3.76, "tensile_surface_stress_averaged_over_directions_N_per_m": 1.4, "outer_atoms_move_out_from_slab_middle_A": {"Si": 0.03, "Hf": -0.14}, "moment_within_spheres_of_topmost_atoms_μB": {"Mn": 3.33}, "their_moment_within_spheres_in_the_crystal_μB": {"Mn": 3.05}}, "structure": {"cell": {"a": 6.454, "b": 3.815, "c": 7.617}, "sites": [["Hf", "4c", 0.0244, 0.25, 0.1767], ["Mn", "4c", 0.1464, 0.25, 0.5607], ["Si", "4c", 0.2705, 0.25, 0.8728]], "relaxed_in": "r²SCAN", "starting_structure": "a calculated one from the Materials Project", "slab": {"atoms": 36, "thickness_A": 14.8, "surface_cell": {"a": 3.82, "b": 9.98, "gamma": 90.0}}}, "ground_state": {"method": "r²SCAN", "program": "dft", "energy_above_hull_meV_per_atom": 0, "magnetic_order": "antiferromagnetic"}, "notes_on_the_results": {"notes": ["The remaining notes are on the crystal's structure and ground state.", "Against the structure on which the magnetic orders were first compared, the lowest one's relaxation strains the crystal by up to 2.1% and shifts atoms by up to 0.08 Å."]}, "run_times": {"this_property": ["The learned potential PET-OMat, first guess at the structure, which DFT may not use (12 atoms): 10 s on 4 vCPUs (Intel Xeon).", "The learned potential PET-OMat, screening and relaxations of candidate slabs, 4 runs (at most 96 atoms): from 31 s (1 face) to 4.0 min (13 faces) on 16 vCPUs, summing to 6.0 min.", "r²SCAN relaxation in a fixed cell, 5 runs (spin-polarised, cell with vacuum): from 2.0 min (24 atoms, 60 k-points, 6 steps) to 38 min (48 atoms, 30 k-points, 8 steps) on 16 vCPUs (AMD EPYC), summing to 52 min.", "r²SCAN single point, 8 runs (spin-polarised): from 56 s (12 atoms, 1,215 k-points) to 5.8 min (48 atoms, 60 k-points, cell with vacuum) on 16 vCPUs (AMD EPYC), summing to 20 min.", "r²SCAN single point (12 atoms, 1,260 k-points, spin-polarised): 68 s on 16 vCPUs (AMD EPYC).", "Together these used 21 vCPU-hours.", "These runs were for 5 cuts of its faces together."]}}